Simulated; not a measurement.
{"step": "CH3CHO* → CH3CO* + H*", "face": "Ru(10-15)", "about": "Part of a network of reactions for the thermal atomic layer deposition of Ru on itself. The slab was cut from the crystal at rev-vdW-DF2's lattice (a = 2.711, c = 4.276 Å), and is 7.2 Å thick, with its lowest 50% of atoms held. It has narrow (0001) terraces, between steps of both close-packed sorts. In rev-vdW-DF2's tests of this slab with Cl, CO and an adatom, a finer k-mesh than the energies' moved an energy of adsorption by up to 0.01 eV (0.6%), a wider cell (where the site was the same) by 0.01 eV (0.6%), and more held layers by 0.13 eV (7.0%), where the percentages are of those energies' mean size.", "method": "Plane-wave PAW DFT in our DFT code. rev-vdW-DF2 made the structures and vibrations, from starts that learned potentials proposed, and r²SCAN+rVV10, optB88-vdW and RPBE are single points on those structures. optB88-vdW is close kin to rev-vdW-DF2, so their agreement shows little, and RPBE has no dispersion, so it binds large fragments too weakly. A star marks what is adsorbed. Each fragment is alone in its cell on a clean face, where a film that grows is crowded and rough. Energies are electronic, with no zero-point energy unless they say so. The slab is Ru80, with its lowest 40 atoms held, in a cell of 1.35 nm² by 25 Å, with a dipole correction. Its k-mesh is 2×2 shifted for structures and 3×3 for energies, which are extrapolated from a Gaussian smearing of 0.2 eV. Each energy had a search for lower electronic states. rev-vdW-DF2's also tested for a magnet, and the other methods have spin only where it found one. Wavenumbers are with the slab held still, so by the reduced mass the stretch of a bond to one of its atoms is too low, by up to about half where that atom is much the lighter. Reactants and products are each at their lowest found, and apart, from runs that aren't among those timed here. Free molecules and solids were relaxed in rev-vdW-DF2 too, in cells and meshes of their own, and each method has one cutoff for them and the slab. Atoms count as bonded within 1.22 times the sum of their covalent radii plus 0.1 Å, and hollows of different stacking aren't told apart.", "search": "The learned potential PET-MAD began 18 scans and 40 guesses with the bonds half made, and refined the lowest, which it also tried at 24 other places. Another learned potential climbed from 32 copies of the lowest tops. DFT tried 4 of the lowest paths, and a lower one may exist. Moves between sites and conformers are taken to be faster than the step. One calculator jumped between all these structures, which is the likely cause of any warning on its trajectory's energy.", "known_errors": ["Against 15 barriers of small molecules on Ru, Rh, Ir and NiAl, derived from measurements (three are those of functionals that match molecular beams, one of them RPBE), the mean absolute error was 0.41 eV (46% of the mean size) in rev-vdW-DF2, 0.50 (55%) in r²SCAN+rVV10, 0.35 (39%) in optB88-vdW and 0.16 (18%) in RPBE. On average rev-vdW-DF2 put the 7 from the gas 0.56 eV (77%) too low, the 5 splittings on the surface 0.29 eV (31%) too low and the 3 recombinations 0.28 eV (22%) too high. In rev-vdW-DF2, 29 differences between them of over 0.2 eV (0.87 on average) were 58% off, and 86% had the right sign. So rev-vdW-DF2 missed our pass mark (0.2 eV and 25%, with differences under 50% off and 85% right in sign). RPBE met it. Trends between faces are barely tested. No measured case had a halogen, a precursor or a large ligand, or was on Mo or a silicide.", "A random 162 steps were searched again on PET-MAD alone, about three times as hard and from another seed. In rev-vdW-DF2 its top was over 0.1 eV lower (about 14% of a typical barrier) in 24, and that much higher in 11. Only 10 of the lower ones were converged saddles that lead to the products, and those were at most 0.5 eV lower.", "As a test of the program alone, VASP made r²SCAN+rVV10 single points on the same structures for 1099 steps of smaller fragments without spin. Its barriers differed from our DFT code's by a mean 0.004 eV (0.6% of their mean size), and by at most 0.03."], "outcome": "The top is a saddle that was converged on DFT's forces, with a negative curvature along its mode. DFT relaxations from its two sides gave the structures before and after it. Those could stop at 0.05 eV/Å, so either may be a shelf and no true minimum.", "top_above_the_reactants_eV": {"rev-vdW-DF2": 0.15, "r²SCAN+rVV10": 0.16, "optB88-vdW": 0.13, "RPBE": 0.08, "range": "0.08 eV, 62% of their mean size (0.03 eV without RPBE)"}, "top_above_the_free_molecule_eV": {"rev-vdW-DF2": -1.62, "r²SCAN+rVV10": -1.9, "optB88-vdW": -1.57, "RPBE": -0.8, "range": "1.10 eV, 75% of their mean size (0.33 eV without RPBE)", "signs": "agree"}, "reaction_energy_eV": {"rev-vdW-DF2": -0.31, "r²SCAN+rVV10": -0.32, "optB88-vdW": -0.3, "RPBE": -0.23, "range": "0.09 eV, 31% of their mean size (0.02 eV without RPBE)", "signs": "agree"}, "rates": {"about": "By transition-state theory, at kT/h over the highest in free energy of the top and the two sides, with no tunnelling, diffusion or count of equivalent paths. Where two fragments meet, a constant is per site, and is to be multiplied by both coverages. The adsorbate's atoms vibrate harmonically on a rigid slab, with imaginary modes and those under 50 cm⁻¹ raised to that, which understates the entropy of what is loosely bound.", "°C": [200, 300, 400], "forward": {"rev-vdW-DF2_zero_point_change_to_the_top_eV": -0.1, "rev-vdW-DF2_prefactor_over_the_top_at_300_°C_per_s": "3.0e+13", "log10_rate_constant_per_s": {"rev-vdW-DF2": [12.9, 13.1, 13.1], "r²SCAN+rVV10": [12.7, 12.9, 13.1], "optB88-vdW": [13.0, 13.1, 13.1], "RPBE": [13.0, 13.1, 13.1], "range": [0.3, 0.2, 0.0], "range_without_RPBE": [0.3, 0.2, 0.0]}}, "backward": {"rev-vdW-DF2_zero_point_change_to_the_top_eV": 0.01, "rev-vdW-DF2_prefactor_over_the_top_at_300_°C_per_s": "2.2e+13", "log10_rate_constant_per_s": {"rev-vdW-DF2": [8.3, 9.2, 9.8], "r²SCAN+rVV10": [8.1, 9.0, 9.7], "optB88-vdW": [8.6, 9.4, 9.9], "RPBE": [9.3, 10.0, 10.5], "range": [1.2, 1.0, 0.8], "range_without_RPBE": [0.5, 0.4, 0.2]}}, "from_the_gas": {"about": "Of an ideal gas that is trapped at every collision, and then either leaves or takes this step, on 15 sites a nm².", "collisions_per_site_and_s_at_10_Pa": [12000.0, 11000.0, 10000.0], "log10_chance_per_collision": {"rev-vdW-DF2": [0.0, 0.0, 0.0], "r²SCAN+rVV10": [0.0, 0.0, 0.0], "optB88-vdW": [0.0, 0.0, 0.0], "RPBE": [0.0, 0.0, 0.0], "range": [0.0, 0.0, 0.0], "range_without_RPBE": [0.0, 0.0, 0.0]}}}, "in_rev-vdW-DF2": {"apart": {"CH3CHO*": "C to 1 Ru (×2); H to 1 Ru; O to 1 Ru", "CH3CO*": "C to 2 Ru; O to 2 Ru", "H*": "H to 2 Ru"}, "along_the_path": {"before": {"eV_against_the_top_on_the_structures_mesh": -0.07, "parting_C5–H6_Å": 1.2, "bonded": "C to 1 Ru; H to 1 Ru; O to 1 Ru"}, "top": {"eV_against_the_top_on_the_structures_mesh": 0.0, "parting_C5–H6_Å": 1.53, "bonded": "C to 1 Ru; H to 1 Ru; O to 1 Ru"}, "after": {"eV_against_the_top_on_the_structures_mesh": -0.35, "parting_C5–H6_Å": 2.89, "bonded": "C to 1 Ru; H to 3 Ru; O to 1 Ru"}}, "at_the_top": {"bonds_to_the_slab_Å": {"C5–Ru(s)": [2.02], "H6–Ru(s)": [1.7], "O7–Ru(s)": [2.08]}, "own_bonds_Å": {"C1–H2": 1.1, "C1–H3": 1.1, "C1–H4": 1.1, "C1–C5": 1.5, "C5–O7": 1.28}, "bader_charge_e": -0.4, "bader_charges_e": {"C1": 0.02, "H2": 0.02, "H3": 0.05, "H4": 0.04, "C5": 0.62, "H6": -0.08, "O7": -1.07}, "work_function_eV": {"clean": 4.87, "with_it": 4.7}, "d_band_centre_of_the_bonded_atoms_when_clean_eV": -1.32, "largest_move_of_a_slab_atom_Å": 0.06, "wavenumbers_cm-1": "550i 56 99 130 160 224 364 491 603 673 940 963 1076 1324 1329 1404 1408 1736 2930 2995 3042", "structure_Å": "C1 0.00 0.00 2.59; H2 0.01 1.09 2.51; H3 -1.02 -0.36 2.36; H4 0.25 -0.32 3.62; C5 0.94 -0.63 1.61; H6 2.21 0.22 1.50; O7 1.20 -1.88 1.76; Ru(s) 1.61 0.22 -0.09; Ru(s) 1.93 -2.43 -0.11"}}, "notes": ["No barrier was sought between the gas and its adsorbed state."], "run_times": ["a search for a fragment's poses with the learned potential PET-MAD (87 atoms): 445 s on 16 vCPUs (AMD EPYC).", "a search for a step's saddles with the learned potential PET-MAD (87 atoms): 1,443 s on 16 vCPUs (AMD EPYC).", "rev-vdW-DF2 search for a saddle and its ends in our DFT code, with the learned potential PET-MAD choosing the steps, 2 runs (87 atoms): 1,308 to 2,788 s each on 16 vCPUs (AMD EPYC, Intel Xeon).", "rev-vdW-DF2 relaxation of a slab in our DFT code (80 atoms): 45 s on 16 vCPUs (AMD EPYC).", "rev-vdW-DF2 single point on a slab in our DFT code, with a search for lower electronic states, 3 runs (80 to 87 atoms): 31 to 510 s each on 16 vCPUs (AMD EPYC).", "r²SCAN+rVV10 single point on a slab in our DFT code, with a search for lower electronic states, 2 runs (80 to 87 atoms): 170 to 588 s each on 16 vCPUs (AMD EPYC).", "optB88-vdW single point on a slab in our DFT code, with a search for lower electronic states, 2 runs (80 to 87 atoms): 45 to 170 s each on 16 vCPUs (AMD EPYC).", "RPBE single point on a slab in our DFT code, with a search for lower electronic states, 2 runs (80 to 87 atoms): 39 to 71 s each on 16 vCPUs (AMD EPYC).", "searches for saddles and their ends with a learned potential, and not DFT (87 atoms): 26 s on one shared H100.", "rev-vdW-DF2 force constants of an adsorbate by finite differences in our DFT code, 2 runs (87 atoms): 409 to 852 s each on 16 vCPUs (AMD EPYC)."]}